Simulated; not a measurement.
{"formula": "ZnO", "space_group": "P6_3mc", "property": "point defect", "of": {"defect": "As on Zn's site"}, "method": {"name": "DD-RSH-CAM supercell at one k-point, with the atoms relaxed from where r²SCAN left them after a search in PBEsol, and corrected for its size, with r²SCAN's changes of energy in a larger supercell of 140 atoms", "program": "VASP 6.6.1, with our DFT code for the band gap and the permittivities, and pydefect 0.10.1 for the correction", "known_error": "This sort of defect wasn't checked systematically, but donors' levels deeper than 0.1 eV were 0.4 eV from measured ones on average, and anion vacancies' 0.2 eV; those tests had no larger supercell and no relaxation in the hybrid. This method failed a later check on impurities of many sorts, though it would have passed without the cases in Ge. It missed 6 of 24 measured levels, and we allowed at most a fifth. With each missed one put at a band edge, it was off by 19% of the gap on average, and a guess of mid-gap by 28%. That leaves out 82 more, which it hadn't settled or hadn't been run for. Of the 17 in hosts other than Ge it missed 3, and was off by 14%, against that guess's 25%."}, "notes": ["Charges from +3 to +1 were calculated, in a supercell of 72 atoms whose images lie 9.7 Å apart. There, at one mean-value k-point, away from Γ, VASP relaxed eleven defect structures with PBEsol, and then, with r²SCAN, the best at each charge that the defect held. A relaxation stops, often at its first step in the second functional, once it is predicted to gain under 4 meV more in the first or 8 meV in the second, and that gain is counted. One that runs out of steps may have up to 50 meV left. The size correction (after Kumagai and Oba) uses a static permittivity of 8.8 to 9.7 by axis.", "VASP then relaxed the perfect cell and three of the defect's structures in DD-RSH-CAM, on the same lattice. The perfect cell's atoms moved by up to 0.01 Å, which gained 0.01 eV, and the defect's structures were given the same moves beforehand. The valence-band top is the perfect cell's highest level, moved by r²SCAN's step from its k-point to the true top, and the gap of 3.9 eV is DD-RSH-CAM's by our DFT code. DD-RSH-CAM's share of exact exchange falls from 100% at short range to 23% at long range, which is the inverse of the crystal's electronic permittivity, and is half way between at 0.3 Å.", "Only the nearest neighbours are listed, so longer bonds may be left out.", "In our tests on nine oxides of Zn, Cd or main-group metals, DD-RSH-CAM's gap was always wider than the measured one, by 0.7 eV on average. So this gap may be too wide, and levels may lie nearer one edge or both than is given.", "The remaining notes are on the crystal's structure and ground state.", "The gap of an oxide of Zn, Cd, In or tetravalent Sn in r²SCAN is often half the real one."], "caution": "Some of these results are doubtful; see the notes after them.", "structure": {"cell": {"a": 3.235, "c": 5.212}, "sites": [["Zn", "2b", "1/3", "2/3", 0], ["O", "2b", "1/3", "2/3", 0.3795]], "relaxed_in": "r²SCAN", "starting_structure": "a measured one from the Crystallography Open Database"}, "values": {"host_band_gap_eV": 3.92, "stable_charges": null, "transition_levels": [{"charges": "+3/+1", "above_valence_band_eV": 3.11, "below_conduction_band_eV": 0.81}, {"charges": "+1/0", "above_valence_band_eV": null, "below_conduction_band_eV": null}]}, "ground_state": {"method": "r²SCAN", "program": "our DFT code", "energy_above_hull_meV_per_atom": 0, "magnetic_order": "none"}, "notes_on_the_results": {"notes": ["The study in r²SCAN has these doubts. No charge more negative than +1 was calculated. The defect may rearrange again to take more carriers, so which of those are stable isn't known. The hybrid started only from its structures, so a level beside a charge of 0 isn't settled here either.", "With r²SCAN, VASP also relaxed the states that are stable or nearly so in a larger supercell, of 140 atoms whose images lie 12.4 Å apart, and corrected them likewise. That changed their energies by −0.18 eV at +3, −0.04 eV at +2 and +0.03 eV at +1. DD-RSH-CAM wasn't run in that cell, and its energies at those charges are given the same changes. A still larger cell might move a level by up to as much again, either way.", "As the Fermi level rises through the gap, the defect's charge seems to go from +3 to +1, then 0. (+3/+1) lies 3.11 eV above the valence-band top and 0.81 eV below the conduction-band bottom. It takes more than one electron at once (negative U), and there the charge +2 lies 0.21 eV higher. (+1/0) is shallow: no supercell had that charge, and a hydrogen-like model with a calculated band mass of 0.2 free-electron masses binds it by roughly 0.034 eV. No negative state was found to be stable in the gap.", "Counting from the valence-band top, the study from r²SCAN's energies, in HSE06's gap of 2.5 eV, has (+3/+1) at 1.61 eV; (+1/0) shallow, about 0.034 eV from the conduction-band bottom by a hydrogen-like model. That puts (+3/+1) 0.92 eV below HSE06's conduction-band bottom. Not all of that study's levels are settled.", "At a charge of +3, it has 4 O at 1.69 Å, where Zn had 4 O at 1.97 Å. At a charge of +1, it has 4 O at 1.80 to 2.07 Å, where Zn had 4 O at 1.97 Å, and lies 0.3 Å off the site.", "The defect's own relaxation in DD-RSH-CAM gained 0.10 eV at +3, 0.30 eV at +2 and 0.11 eV at +1.", "The following capture's numbers are only for information, and aren't settled, since one of its two states isn't counted as stable. At a charge of +1 the defect can capture a hole from the valence-band top, which frees 2.90 eV. Its luminescence isn't settled, since a carrier has a wide orbital, which in so small a cell gains too much by exchange with itself, so these numbers are only for information. The atoms then move, by 4.7 amu^½ Å in mass-weighted distance, and give 1.31 eV to phonons, so the emission peaks at 1.59 eV. Of that relaxation, 0.18 eV is the correction for the cell's size, mostly for the ions' polarisation beyond it. The motion and its forces are only those within the cell. By the forces that set off that motion, the phonons' mean energy is 55 meV, and so the Huang–Rhys factor is 24. That makes the band 0.63 eV wide at half its height in the cold, and 0.71 eV at 300 K. The two states' parabolas cross 0.49 eV up, which is the classical barrier to capture without light. Any error in DD-RSH-CAM's gap passes into these energies. This capture is at the level (+2/+1), 2.90 eV above the valence-band top and 1.02 eV below the conduction-band bottom. That isn't among the levels above, since the state at a charge of +2 misses being stable by 0.21 eV where it comes nearest. In that state, with one unpaired electron, it has 4 O at 1.71 Å, where Zn had 4 O at 1.97 Å.", "No run was made at a charge of 0, so a deeper state there isn't ruled out. No run was made at a negative charge, since the search stops where PBEsol shows no level of the defect's own for more electrons, so such a state isn't ruled out. No search was made for a distortion that traps its electron on the host's atoms, and one so light is taken to stay free.", "This defect has no settled list of stable charges in HSE06 or DD-RSH-CAM, so the functionals aren't compared on those, or on whether it has donor or acceptor levels. The one level that can be compared is (+3/+1): r²SCAN, HSE06 and DD-RSH-CAM put it 64%, 70% and 79% of the way up their gaps, and differ by 15% of the gap. Levels that aren't settled in HSE06 or DD-RSH-CAM are left out of this comparison, and the functionals may differ more on those. These results aren't independent: each hybrid starts from r²SCAN's structures and spins and tries no other charge, and r²SCAN takes HSE06's band edges.", "Across a series of dopants on Zn's site in this crystal, r²SCAN and HSE06 mostly agree on the trend of the levels that both give as values. Among 14 dopants, 63 pairs of those levels have the same charges and lie at least 5% of the gap apart in some functional, and both put 62 of these pairs in the same order. That leaves out any level that one of them doesn't settle, on which they may agree less. On whether a dopant can turn positive, negative, both or neither anywhere in the gap, they agree for 13 of the 13 whose stable charges both give. DD-RSH-CAM has too few of those levels to be compared."]}, "run_times": {"this_property": ["Our DFT code, r²SCAN DFPT permittivity and Born charges with their ground state (4 atoms, 600 k-points, further k-points of its own for the field's response): 21 s on 4 vCPUs (Intel Xeon).", "Our DFT code, RPA@r²SCAN dielectric matrix at one q-point with its ground state (4 atoms, 18 k-points, 424 empty bands, 150 eV screening cutoff): 4 s on 4 vCPUs (Intel Xeon).", "Our DFT code, DD-RSH-CAM single point (4 atoms, 405 k-points): 11 s on 16 vCPUs (Intel Xeon).", "Our DFT code, DD-RSH-CAM's screened stand-in single point with band energies (4 atoms, 405 k-points, bands at 1 k-point): 10 s on 16 vCPUs (Intel Xeon).", "Our DFT code, r²SCAN single point (4 atoms, 245 k-points): 4 s on 4 vCPUs (Intel Xeon Platinum 8488C).", "Our DFT code, HSE06 single point with band energies (4 atoms, 405 k-points, bands at 1 k-point): 16 s on 16 vCPUs (AMD EPYC).", "Our DFT code, r²SCAN single point with band energies (4 atoms, 486 k-points, bands at 4 k-points): 6 s on 4 vCPUs (Intel Xeon Platinum 8488C).", "Our DFT code, r²SCAN DFPT Γ-point phonons, permittivity and Born charges with their ground state (4 atoms, 600 k-points, further k-points of its own for the field's response): 44 s on 4 vCPUs (Intel Xeon).", "pydefect, finite-size charge corrections, 22 runs: 2 to 4 s each on 4 vCPUs, summing to 48 s.", "Its runs, timed or not, include those on the perfect crystal, and the semilocal search for the defect's structures."]}}